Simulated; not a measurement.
{"formula": "La2YInO6", "space_group": "P2_1/c", "property": "Seebeck coefficient against doping and temperature", "of": {"carriers": "holes"}, "method": {"name": "Boltzmann equation at a constant relaxation time, on r²SCAN's bands with spin–orbit coupling", "program": "The DFT code and BoltzTraP2 26.3.1", "known_error": "In our only tests with gaps over 1 eV in r²SCAN, on three oxides and TiCoSb, whose gaps reach 2.2 eV, it fell short of all 14 measured coefficients, typically by a third. Our checks add no k-points between the lines that a note describes, so a value can occasionally be off by several times what they show, above all where many bands cross near an edge, as in a supercell."}, "notes": ["Each mass is that of one parabolic band with as many holes and the same conductivity or Seebeck coefficient.", "The values without an axis are for grains of all orientations side by side. In so low a symmetry the axes are the conductivity's principal ones, which are found anew at each doping and temperature.", "While one sign of carrier conducts, the coefficient depends on how the relaxation time changes with energy, and not on its length. The second set of values has scattering in proportion to the density of states, which in doped crystals missed measurements by more, nearly always falling short, and sometimes had the wrong sign.", "Doping only moves the Fermi level in the static crystal's bands, which is crude at 10²¹ per cm³. Phonon drag and polarons are left out, and whether the crystal can be so doped or so heated isn't calculated.", "The remaining notes are on the crystal's structure and ground state.", "The gap in r²SCAN is typically 20 to 30% too narrow, by our tests."], "caution": "Some of these results are doubtful; see the notes after them.", "structure": {"cell": {"a": 5.806, "b": 6.017, "c": 10.169, "beta": 124.36}, "sites": [["La", "4e", 0.2668, 0.0516, 0.7508], ["Y", "2a", 0, 0, 0], ["In", "2d", 0.5, 0, 0.5], ["O", "4e", 0.1321, 0.0521, 0.254], ["O", "4e", 0.2645, 0.6943, 0.0646], ["O", "4e", 0.3742, 0.1995, 0.0643]], "relaxed_in": "r²SCAN", "starting_structure": "a calculated one from the Alexandria database"}, "values": {"net_doping_per_cm3": [1e+18, 1e+19, 1e+20, 1e+21], "seebeck_coefficient_microvolt_per_K": {"300 K": [633, 438, 266, 135], "600 K": [777, 579, 383, 198], "900 K": [832, 634, 436, 242]}, "seebeck_coefficient_with_scattering_by_density_of_states_microvolt_per_K": {"300 K": [495, 299, 117, 12], "600 K": [643, 445, 251, 82], "900 K": [724, 526, 329, 143]}, "seebeck_coefficient_by_axis_microvolt_per_K": {"best conducting": {"300 K": [645, 450, 277, 148], "600 K": [789, 591, 394, 206], "900 K": [836, 638, 440, 244]}, "second": {"300 K": [651, 456, 284, 136], "600 K": [776, 578, 382, 193], "900 K": [827, 629, 431, 236]}, "third": {"300 K": [592, 397, 223, 102], "600 K": [753, 555, 360, 187], "900 K": [833, 634, 437, 250]}}, "conductivity_over_relaxation_time_1e18_per_ohm_m_s": {"300 K": [0.015, 0.15, 1.4, 11], "600 K": [0.0086, 0.086, 0.84, 7.4], "900 K": [0.0058, 0.058, 0.58, 5.3]}, "conductivity_over_relaxation_time_by_axis_1e18_per_ohm_m_s": {"best conducting": {"300 K": [0.017, 0.17, 1.6, 13], "600 K": [0.011, 0.11, 1.1, 9.5], "900 K": [0.0075, 0.075, 0.75, 7.0]}, "second": {"300 K": [0.016, 0.16, 1.5, 13], "600 K": [0.01, 0.1, 0.99, 8.7], "900 K": [0.0067, 0.067, 0.66, 6.1]}, "third": {"300 K": [0.012, 0.12, 1.0, 5.8], "600 K": [0.0051, 0.051, 0.49, 3.9], "900 K": [0.0033, 0.033, 0.32, 2.9]}}, "fermi_level_below_the_valence_band_top_eV": {"300 K": [-0.11, -0.05, 0.02, 0.1], "600 K": [-0.32, -0.2, -0.08, 0.05], "900 K": [-0.56, -0.38, -0.2, -0.02]}, "conductivity_mass_in_electron_masses": {"300 K": [1.9, 1.9, 2.0, 2.7], "600 K": [3.3, 3.3, 3.3, 3.8], "900 K": [4.8, 4.8, 4.9, 5.3]}, "seebeck_mass_in_electron_masses": {"300 K": [3.0, 3.0, 3.6, 5.3], "600 K": [4.5, 4.5, 4.5, 4.7], "900 K": [4.6, 4.6, 4.6, 4.6]}, "highest_power_factor_over_relaxation_time_1e10_W_per_m_K2_s": {"300 K": 19, "600 K": 29, "900 K": 31}, "doping_at_that_power_factor_per_cm3": {"300 K": 9e+20, "600 K": 1e+21, "900 K": 1e+21}, "seebeck_coefficient_at_that_power_factor_microvolt_per_K": {"300 K": 144, "600 K": 198, "900 K": 242}, "gap_of_these_bands_eV": 4.71}, "ground_state": {"method": "r²SCAN", "program": "dft", "energy_above_hull_meV_per_atom": 13, "magnetic_order": "none"}, "notes_on_the_results": {"notes": ["The bands have a gap of 4.71 eV, against a gap of 4.71 eV without spin–orbit coupling. r²SCAN puts empty f bands too low and filled ones too high, so these results would be unreliable if the narrow f bands of La lay near a band edge, which this calculation doesn't tell.", "Within 0.3 eV of their top, the valence bands have maxima at the zone-boundary point k = (0.5, 0, 0) (one valley), at a point near k = (0.25, 0.3, −0.29) (4 valleys, 0.08 eV lower), at the zone-boundary point k = (0.5, 0, −0.5) (one valley, 0.09 eV lower), at the zone-boundary point k = (0, 0.5, 0.5) (one valley, 0.12 eV lower) and further off at other points. Here k is in the reciprocal axes of the conventional cell. Valleys with a barrier of under 15 meV between them count as one. Where two bands cross, the interpolation can make the crossing look like a valley.", "The sums count the calculated bands' states within 1.2 eV of the band edges, with BoltzTraP2's limit on the Fermi function's argument (fd._FD_XMAX) set to 60. For the second set, our script finds the mean squared velocity at each energy in bins of 0.005 meV, on up to eight randomly shifted k-meshes.", "BoltzTraP2 interpolated the bands from 1,091 k-points that symmetry leaves distinct, and misses further points near the edges by about 1 meV. The crystal's lattice planes lie up to 8.4 Å apart, so each k-point near a band edge was put on a line of 16 across the zone, at right angles to those planes. As a check, the sums were repeated with lines of half as many, and with a Fourier series that is smoother from one line to the next, each time with other random shifts. That changes the given tables of Seebeck coefficients and conductivities by 5% or less, with a coefficient's size taken as at least 86 μV/K and at most 500.", "The highest power factor is sought among the dopings of 10¹⁷ to 10²¹ per cm³ that give the coefficient the carriers' own sign, and leave the Fermi level within 0.5 eV of the gap. At 600 and 900 K it is still rising at one of those limits."]}, "run_times": {"this_property": ["r²SCAN+SOC single point with band energies, 3 runs (20 atoms, 36 k-points): from 9 s (bands at 5 k-points) to 49 s (bands at 45 k-points) on 16 vCPUs, summing to 98 s.", "r²SCAN+SOC single point with band energies, 5 runs (20 atoms, 36 k-points): from 99 s to 4.1 min (both of those: bands at 190 k-points) on 16 vCPUs (Intel Xeon), summing to 11 min.", "BoltzTraP2, band interpolation and Boltzmann transport, 3 runs (20 atoms, 37 bands): from 50 s to 52 s (both of those: 1,091 irreducible k-points) on 4 vCPUs (Intel Xeon), summing to 2.5 min.", "BoltzTraP2, band interpolation and search for valleys (20 atoms, 37 bands, 146 irreducible k-points): 3 s on 4 vCPUs (Intel Xeon).", "Together these used 3.7 vCPU-hours."]}}